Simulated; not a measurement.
{"series": "decomposition of an adsorbed fragment, as the reaction changes (crystal: Ge; face: (001)-2×1; cover of the other sites: none; site: neighbouring atoms of two dimers in one row; other atom's group: Cl)", "what_changes": "the reaction", "about": "These values are gathered from the members' own records, and the series may have further members that aren't given here. A pair of members is compared in the methods that have both. The methods disagree on it if two put it in opposite orders, each by more than any stated margin, and it's otherwise too close to tell if one is within that margin. Signs are counted likewise. A percentage is null where the mean size is within the margin. Agreement between methods doesn't show that they're right.", "quantities": [{"quantity": "the barrier from the lowest earlier minimum on the surface to the saddle, in eV", "methods_and_checks": ["Plane-wave PAW DFT on slabs in the DFT code, with no zero-point terms. A learned potential proposed the structures, r²SCAN+rVV10 converged them, and any other method is a single point on those. This sort of step missed our check against measurements. Against a barrier that we estimated from the measured lifetime of SiH₃ on Si(001) and an assumed prefactor, with zero-point terms added and the lowest of our mechanisms, r²SCAN+rVV10 was 0.34 eV too low (36% of its size). On the same structures the error was 0.34 eV (37%) in HSE06-D3(BJ), 0.53 eV (56%) in rev-vdW-DF2, 0.40 eV (43%) in RPBE. RPBE has no dispersion term, so can put a state that dispersion binds, as it does a large adsorbed molecule, far too high. The methods' agreement is therefore also counted without it."], "members": [{"member": "AlCl₂* → AlCl* + Cl*, at neighbouring atoms of two dimers in one row (Ge–AlCl₂ and Ge–Cl)", "note": "Its own record lists a doubt.", "r²SCAN+rVV10": 1.15, "HSE06-D3(BJ)": 1.25, "rev-vdW-DF2": 1.38, "RPBE": 1.28}, {"member": "BCl₂* → BCl* + Cl*, at neighbouring atoms of two dimers in one row (Ge–BCl₂ and Ge–Cl)", "note": "Its own record lists a doubt.", "r²SCAN+rVV10": 0.93, "HSE06-D3(BJ)": 1.04, "rev-vdW-DF2": 0.9, "RPBE": 1.08}, {"member": "GaCl₂* → GaCl* + Cl*, at neighbouring atoms of two dimers in one row (Ge–GaCl₂ and Ge–Cl)", "note": "Only a later part of the step has a saddle."}, {"member": "GeCl₃* → GeCl₂* + Cl*, at neighbouring atoms of two dimers in one row (Ge–GeCl₃ and Ge–Cl)", "note": "Other bonds changed too, so its value isn't this step's."}, {"member": "PCl₂* → PCl* + Cl*, at neighbouring atoms of two dimers in one row (Ge–PCl₂ and Ge–Cl)", "note": "Its value was withheld."}, {"member": "SiCl₃* → SiCl₂* + Cl*, at neighbouring atoms of two dimers in one row (Ge–SiCl₃ and Ge–Cl)", "note": "Its own record lists a doubt.", "r²SCAN+rVV10": 1.01, "HSE06-D3(BJ)": 1.03, "rev-vdW-DF2": 0.89, "RPBE": 1.07}, {"member": "SiH₂Cl* → SiHCl* + H*, at neighbouring atoms of two dimers in one row (Ge–SiH₂Cl and Ge–Cl)", "note": "Its own record lists a doubt.", "r²SCAN+rVV10": 0.72, "HSE06-D3(BJ)": 0.77, "rev-vdW-DF2": 0.76, "RPBE": 0.78}, {"member": "SiH₂Cl* → SiH₂* + Cl*, at neighbouring atoms of two dimers in one row (Ge–SiH₂Cl and Ge–Cl)", "r²SCAN+rVV10": 0.77, "HSE06-D3(BJ)": 0.77, "rev-vdW-DF2": 0.68, "RPBE": 0.8}, {"member": "SnCl₃* → SnCl₂* + Cl*, at neighbouring atoms of two dimers in one row (Ge–SnCl₃ and Ge–Cl)", "note": "Only a part of the step has a saddle."}], "agreement": {"margin": 0.03, "all methods but RPBE": {"on_each_member's_sign": {"agree": 5, "disagree": 0}, "on_each_pair's_order": {"agree": 8, "disagree": 1, "too_close_to_tell": 1}}, "all methods": {"on_each_member's_sign": {"agree": 5, "disagree": 0}, "on_each_pair's_order": {"agree": 8, "disagree": 1, "too_close_to_tell": 1}}, "HSE06-D3(BJ) against r²SCAN+rVV10": {"on_each_member's_sign": {"agree": 5, "disagree": 0}, "on_each_pair's_order": {"agree": 8, "disagree": 0, "too_close_to_tell": 2}, "mean_difference": 0.056, "mean_absolute_difference_as_percent_of_the_mean_size": 6.1, "mean_absolute_difference_in_changes_between_members_as_percent_of_their_mean_size": 27.3}, "rev-vdW-DF2 against r²SCAN+rVV10": {"on_each_member's_sign": {"agree": 5, "disagree": 0}, "on_each_pair's_order": {"agree": 8, "disagree": 1, "too_close_to_tell": 1}, "mean_difference": 0.006, "mean_absolute_difference_as_percent_of_the_mean_size": 11.1, "mean_absolute_difference_in_changes_between_members_as_percent_of_their_mean_size": 75.5}, "RPBE against r²SCAN+rVV10": {"on_each_member's_sign": {"agree": 5, "disagree": 0}, "on_each_pair's_order": {"agree": 8, "disagree": 0, "too_close_to_tell": 2}, "mean_difference": 0.086, "mean_absolute_difference_as_percent_of_the_mean_size": 9.4, "mean_absolute_difference_in_changes_between_members_as_percent_of_their_mean_size": 28.2}}}, {"quantity": "the largest rise on the whole way from the reactants to the products, any desorption included, in eV", "methods_and_checks": ["Plane-wave PAW DFT on slabs in the DFT code, with no zero-point terms. A learned potential proposed the structures, r²SCAN+rVV10 converged them, and any other method is a single point on those. This sort of step missed our check against measurements. Against a barrier that we estimated from the measured lifetime of SiH₃ on Si(001) and an assumed prefactor, with zero-point terms added and the lowest of our mechanisms, r²SCAN+rVV10 was 0.34 eV too low (36% of its size). On the same structures the error was 0.34 eV (37%) in HSE06-D3(BJ), 0.53 eV (56%) in rev-vdW-DF2, 0.40 eV (43%) in RPBE. RPBE has no dispersion term, so can put a state that dispersion binds, as it does a large adsorbed molecule, far too high. The methods' agreement is therefore also counted without it."], "members": [{"member": "AlCl₂* → AlCl* + Cl*, at neighbouring atoms of two dimers in one row (Ge–AlCl₂ and Ge–Cl)", "note": "Its own record lists a doubt.", "r²SCAN+rVV10": 1.15, "HSE06-D3(BJ)": 1.25, "rev-vdW-DF2": 1.38, "RPBE": 1.28}, {"member": "BCl₂* → BCl* + Cl*, at neighbouring atoms of two dimers in one row (Ge–BCl₂ and Ge–Cl)", "note": "Its own record lists a doubt.", "r²SCAN+rVV10": 0.93, "HSE06-D3(BJ)": 1.04, "rev-vdW-DF2": 0.9, "RPBE": 1.08}, {"member": "GaCl₂* → GaCl* + Cl*, at neighbouring atoms of two dimers in one row (Ge–GaCl₂ and Ge–Cl)", "note": "Only a later part of the step has a saddle."}, {"member": "GeCl₃* → GeCl₂* + Cl*, at neighbouring atoms of two dimers in one row (Ge–GeCl₃ and Ge–Cl)", "note": "Other bonds changed too, so its value isn't this step's."}, {"member": "PCl₂* → PCl* + Cl*, at neighbouring atoms of two dimers in one row (Ge–PCl₂ and Ge–Cl)", "note": "Its value was withheld."}, {"member": "SiCl₃* → SiCl₂* + Cl*, at neighbouring atoms of two dimers in one row (Ge–SiCl₃ and Ge–Cl)", "note": "Its own record lists a doubt.", "r²SCAN+rVV10": 1.01, "HSE06-D3(BJ)": 1.03, "rev-vdW-DF2": 0.89, "RPBE": 1.07}, {"member": "SiH₂Cl* → SiHCl* + H*, at neighbouring atoms of two dimers in one row (Ge–SiH₂Cl and Ge–Cl)", "note": "Its own record lists a doubt.", "r²SCAN+rVV10": 0.72, "HSE06-D3(BJ)": 0.77, "rev-vdW-DF2": 0.76, "RPBE": 0.78}, {"member": "SiH₂Cl* → SiH₂* + Cl*, at neighbouring atoms of two dimers in one row (Ge–SiH₂Cl and Ge–Cl)", "r²SCAN+rVV10": 0.77, "HSE06-D3(BJ)": 0.77, "rev-vdW-DF2": 0.68, "RPBE": 0.8}, {"member": "SnCl₃* → SnCl₂* + Cl*, at neighbouring atoms of two dimers in one row (Ge–SnCl₃ and Ge–Cl)", "note": "Only a part of the step has a saddle."}], "agreement": {"margin": 0.03, "all methods but RPBE": {"on_each_member's_sign": {"agree": 5, "disagree": 0}, "on_each_pair's_order": {"agree": 8, "disagree": 1, "too_close_to_tell": 1}}, "all methods": {"on_each_member's_sign": {"agree": 5, "disagree": 0}, "on_each_pair's_order": {"agree": 8, "disagree": 1, "too_close_to_tell": 1}}, "HSE06-D3(BJ) against r²SCAN+rVV10": {"on_each_member's_sign": {"agree": 5, "disagree": 0}, "on_each_pair's_order": {"agree": 8, "disagree": 0, "too_close_to_tell": 2}, "mean_difference": 0.056, "mean_absolute_difference_as_percent_of_the_mean_size": 6.1, "mean_absolute_difference_in_changes_between_members_as_percent_of_their_mean_size": 27.3}, "rev-vdW-DF2 against r²SCAN+rVV10": {"on_each_member's_sign": {"agree": 5, "disagree": 0}, "on_each_pair's_order": {"agree": 8, "disagree": 1, "too_close_to_tell": 1}, "mean_difference": 0.006, "mean_absolute_difference_as_percent_of_the_mean_size": 11.1, "mean_absolute_difference_in_changes_between_members_as_percent_of_their_mean_size": 75.5}, "RPBE against r²SCAN+rVV10": {"on_each_member's_sign": {"agree": 5, "disagree": 0}, "on_each_pair's_order": {"agree": 8, "disagree": 0, "too_close_to_tell": 2}, "mean_difference": 0.086, "mean_absolute_difference_as_percent_of_the_mean_size": 9.4, "mean_absolute_difference_in_changes_between_members_as_percent_of_their_mean_size": 28.2}}}, {"quantity": "the reaction energy, in eV", "methods_and_checks": ["Plane-wave PAW DFT on slabs in the DFT code, with no zero-point terms. A learned potential proposed the structures, r²SCAN+rVV10 converged them, and any other method is a single point on those. This sort of step missed our check against measurements. Against a barrier that we estimated from the measured lifetime of SiH₃ on Si(001) and an assumed prefactor, with zero-point terms added and the lowest of our mechanisms, r²SCAN+rVV10 was 0.34 eV too low (36% of its size). On the same structures the error was 0.34 eV (37%) in HSE06-D3(BJ), 0.53 eV (56%) in rev-vdW-DF2, 0.40 eV (43%) in RPBE. RPBE has no dispersion term, so can put a state that dispersion binds, as it does a large adsorbed molecule, far too high. The methods' agreement is therefore also counted without it."], "members": [{"member": "AlCl₂* → AlCl* + Cl*, at neighbouring atoms of two dimers in one row (Ge–AlCl₂ and Ge–Cl)", "note": "Its own record lists a doubt.", "r²SCAN+rVV10": 0.91, "HSE06-D3(BJ)": 0.97, "rev-vdW-DF2": 1.23, "RPBE": 1.2}, {"member": "BCl₂* → BCl* + Cl*, at neighbouring atoms of two dimers in one row (Ge–BCl₂ and Ge–Cl)", "note": "Its own record lists a doubt.", "r²SCAN+rVV10": 0.22, "HSE06-D3(BJ)": 0.3, "rev-vdW-DF2": 0.36, "RPBE": 0.42}, {"member": "GaCl₂* → GaCl* + Cl*, at neighbouring atoms of two dimers in one row (Ge–GaCl₂ and Ge–Cl)", "note": "Its own record lists a doubt.", "r²SCAN+rVV10": -0.12, "HSE06-D3(BJ)": -0.07, "rev-vdW-DF2": -0.08, "RPBE": -0.08}, {"member": "GeCl₃* → GeCl₂* + Cl*, at neighbouring atoms of two dimers in one row (Ge–GeCl₃ and Ge–Cl)", "note": "Its value was withheld."}, {"member": "PCl₂* → PCl* + Cl*, at neighbouring atoms of two dimers in one row (Ge–PCl₂ and Ge–Cl)", "note": "Its own record lists a doubt.", "r²SCAN+rVV10": -0.58, "HSE06-D3(BJ)": -0.43, "rev-vdW-DF2": -0.29, "RPBE": -0.32}, {"member": "SiCl₃* → SiCl₂* + Cl*, at neighbouring atoms of two dimers in one row (Ge–SiCl₃ and Ge–Cl)", "note": "Its own record lists a doubt.", "r²SCAN+rVV10": -0.07, "HSE06-D3(BJ)": -0.02, "rev-vdW-DF2": 0.02, "RPBE": 0.02}, {"member": "SiH₂Cl* → SiHCl* + H*, at neighbouring atoms of two dimers in one row (Ge–SiH₂Cl and Ge–Cl)", "note": "Its own record lists a doubt.", "r²SCAN+rVV10": -0.14, "HSE06-D3(BJ)": -0.06, "rev-vdW-DF2": 0.04, "RPBE": -0.05}, {"member": "SiH₂Cl* → SiH₂* + Cl*, at neighbouring atoms of two dimers in one row (Ge–SiH₂Cl and Ge–Cl)", "r²SCAN+rVV10": 0.1, "HSE06-D3(BJ)": 0.17, "rev-vdW-DF2": 0.18, "RPBE": 0.21}], "agreement": {"margin": 0.03, "all methods but RPBE": {"on_each_member's_sign": {"agree": 5, "disagree": 1, "too_close_to_tell": 1}, "on_each_pair's_order": {"agree": 19, "disagree": 0, "too_close_to_tell": 2}}, "all methods": {"on_each_member's_sign": {"agree": 5, "disagree": 1, "too_close_to_tell": 1}, "on_each_pair's_order": {"agree": 19, "disagree": 0, "too_close_to_tell": 2}}, "HSE06-D3(BJ) against r²SCAN+rVV10": {"on_each_member's_sign": {"agree": 6, "disagree": 0, "too_close_to_tell": 1}, "on_each_pair's_order": {"agree": 20, "disagree": 0, "too_close_to_tell": 1}, "mean_difference": 0.0771, "mean_absolute_difference_as_percent_of_the_mean_size": 25.2, "mean_absolute_difference_in_changes_between_members_as_percent_of_their_mean_size": 7.0}, "rev-vdW-DF2 against r²SCAN+rVV10": {"on_each_member's_sign": {"agree": 5, "disagree": 1, "too_close_to_tell": 1}, "on_each_pair's_order": {"agree": 19, "disagree": 0, "too_close_to_tell": 2}, "mean_difference": 0.163, "mean_absolute_difference_as_percent_of_the_mean_size": 53.3, "mean_absolute_difference_in_changes_between_members_as_percent_of_their_mean_size": 25.0}, "RPBE against r²SCAN+rVV10": {"on_each_member's_sign": {"agree": 6, "disagree": 0, "too_close_to_tell": 1}, "on_each_pair's_order": {"agree": 20, "disagree": 0, "too_close_to_tell": 1}, "mean_difference": 0.154, "mean_absolute_difference_as_percent_of_the_mean_size": 50.5, "mean_absolute_difference_in_changes_between_members_as_percent_of_their_mean_size": 22.2}}}]}